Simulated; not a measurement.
{"series": "Core levels after a step on amorphous SiO₂ with 4.1 OH per nm²: first HfL₄ binds at O–H and loses L as HL; and in this step the grafted group loses L as HL to another O–H", "what_changes": "the ligand L", "about": "These values are gathered from the members' own records, and the series may have further members that aren't given here. A pair of members is compared in the methods that have both. The methods disagree on it if two put it in opposite orders, each by more than any stated margin, and it's otherwise too close to tell if one is within that margin. Signs are counted likewise. A percentage is null where the mean size is within the margin. Agreement between methods doesn't show that they're right.", "quantities": [{"quantity": "Hf 4f7/2 binding energy from the clean face's vacuum level, in eV", "methods_and_checks": ["Plane-wave PAW DFT in VASP 6.6.1, as the difference of total energies with and without a core hole, corrected on a surface for the hole's periodic images. Each functional takes the same structure, which r²SCAN+rVV10 in our DFT code relaxed, mostly from a learned potential's proposal. Each element's binding energies are tied to one measured line, so the functionals' agreement on their size shows little, and it's their changes between members that test them. The runs have a frozen core, and on our test molecules r²SCAN's 2p shifts of Al, Si, P and S were on average 6 to 7% larger than all-electron PySCF's, by up to 0.6 eV, and some metals' were off by as large a share or more. A small shift whose initial- and final-state parts nearly cancel can be off by a larger one. A member with unlike atoms of an element gives the sort that its note names. Unless the quantity names an element, that atom can be of another element from one member to the next, as the one that binds comes first. Outside metals each face has its own zero, its vacuum level, so a change of binding energy between faces includes that of their potentials, and spectra wouldn't show it as it stands. Members can differ in their site and coverage, and their own records have the known errors."], "members": [{"member": "Br", "note": "4f7/2 of Hf in Br2Hf, bonded to 2 Br, and to 2 O of the surface; its sort is unchecked against measurements", "r²SCAN": 23.17, "HSE06": 23.19, "PBEsol": 22.77}, {"member": "Cl", "note": "4f7/2 of Hf in Cl2Hf, bonded to 2 Cl, and to 2 O of the surface; its sort is unchecked against measurements", "r²SCAN": 23.32, "HSE06": 23.34, "PBEsol": 22.93}, {"member": "I", "note": "4f7/2 of Hf in HfI2, bonded to 2 I, and to 2 O of the surface; its sort is unchecked against measurements", "r²SCAN": 22.9, "HSE06": 22.93, "PBEsol": 22.53}, {"member": "NEtMe", "note": "4f7/2 of Hf in C6H16HfN2, bonded to 2 N, and to 2 O of the surface; its sort is unchecked against measurements", "r²SCAN": 21.52, "HSE06": 21.53, "PBEsol": 21.21}, {"member": "NEt₂", "note": "4f7/2 of Hf in C8H20HfN2, bonded to 2 N, and to 2 O of the surface; its sort is unchecked against measurements", "r²SCAN": 21.02, "HSE06": 21.02, "PBEsol": 20.71}, {"member": "OMe", "note": "4f7/2 of Hf in C2H6HfO2, bonded to 2 O, and to 3 O of the surface; its sort is unchecked against measurements", "r²SCAN": 22.49, "HSE06": 22.52, "PBEsol": 22.13}], "agreement": {"margin": 0.1, "all methods": {"on_each_member's_sign": {"agree": 6, "disagree": 0}, "on_each_pair's_order": {"agree": 15, "disagree": 0}}, "HSE06 against r²SCAN": {"on_each_member's_sign": {"agree": 6, "disagree": 0}, "on_each_pair's_order": {"agree": 15, "disagree": 0}, "mean_difference": 0.0183, "mean_absolute_difference_as_percent_of_the_mean_size": 0.1, "mean_absolute_difference_in_changes_between_members_as_percent_of_their_mean_size": 1.2}, "PBEsol against r²SCAN": {"on_each_member's_sign": {"agree": 6, "disagree": 0}, "on_each_pair's_order": {"agree": 15, "disagree": 0}, "mean_difference": -0.357, "mean_absolute_difference_as_percent_of_the_mean_size": 1.6, "mean_absolute_difference_in_changes_between_members_as_percent_of_their_mean_size": 4.2}}}, {"quantity": "shift from the substrate's own line, of a surface atom that the species has changed, in eV", "methods_and_checks": ["Plane-wave PAW DFT in VASP 6.6.1, as the difference of total energies with and without a core hole, corrected on a surface for the hole's periodic images. Each functional takes the same structure, which r²SCAN+rVV10 in our DFT code relaxed, mostly from a learned potential's proposal. Each element's binding energies are tied to one measured line, so the functionals' agreement on their size shows little, and it's their changes between members that test them. The runs have a frozen core, and on our test molecules r²SCAN's 2p shifts of Al, Si, P and S were on average 6 to 7% larger than all-electron PySCF's, by up to 0.6 eV, and some metals' were off by as large a share or more. A small shift whose initial- and final-state parts nearly cancel can be off by a larger one. A member with unlike atoms of an element gives the sort that its note names. Unless the quantity names an element, that atom can be of another element from one member to the next, as the one that binds comes first. Outside metals each face has its own zero, its vacuum level, so a change of binding energy between faces includes that of their potentials, and spectra wouldn't show it as it stands. Members can differ in their site and coverage, and their own records have the known errors."], "members": [{"member": "Br", "note": "1s of surface O bonded to Si, and to Hf of the species; its sort is unchecked against measurements", "r²SCAN": -0.66, "HSE06": -0.63, "PBEsol": -0.6}, {"member": "Cl", "note": "1s of surface O bonded to Si, and to Hf of the species; its sort is unchecked against measurements", "r²SCAN": -0.62, "HSE06": -0.59, "PBEsol": -0.55}, {"member": "I", "note": "1s of surface O bonded to Si, and to Hf of the species; its sort is unchecked against measurements", "r²SCAN": -0.75, "HSE06": -0.71, "PBEsol": -0.68}, {"member": "NEtMe", "note": "1s of surface O bonded to Si, and to Hf of the species; the mean of 1 at -1.41 and 1 at -1.06 in r²SCAN; its sort is unchecked against measurements", "r²SCAN": -1.24, "HSE06": -1.2, "PBEsol": -1.16}, {"member": "NEt₂", "note": "1s of surface O bonded to Si, and to Hf of the species; its sort is unchecked against measurements", "r²SCAN": -1.72, "HSE06": -1.69, "PBEsol": -1.65}, {"member": "OMe", "note": "1s of surface O bonded to Si, and to Hf of the species; the mean of 1 at -1.45 and 1 at -1.10 in r²SCAN; its sort is unchecked against measurements", "r²SCAN": -1.28, "HSE06": -1.25, "PBEsol": -1.18}], "agreement": {"margin": 0.1, "all methods": {"on_each_member's_sign": {"agree": 6, "disagree": 0}, "on_each_pair's_order": {"agree": 12, "disagree": 0, "too_close_to_tell": 3}}, "HSE06 against r²SCAN": {"on_each_member's_sign": {"agree": 6, "disagree": 0}, "on_each_pair's_order": {"agree": 12, "disagree": 0, "too_close_to_tell": 3}, "mean_difference": 0.0333, "mean_absolute_difference_as_percent_of_the_mean_size": 3.2, "mean_absolute_difference_in_changes_between_members_as_percent_of_their_mean_size": 1.0}, "PBEsol against r²SCAN": {"on_each_member's_sign": {"agree": 6, "disagree": 0}, "on_each_pair's_order": {"agree": 12, "disagree": 0, "too_close_to_tell": 3}, "mean_difference": 0.075, "mean_absolute_difference_as_percent_of_the_mean_size": 7.2, "mean_absolute_difference_in_changes_between_members_as_percent_of_their_mean_size": 2.9}}}, {"quantity": "N 1s binding energy from the clean face's vacuum level, in eV", "methods_and_checks": ["Plane-wave PAW DFT in VASP 6.6.1, as the difference of total energies with and without a core hole, corrected on a surface for the hole's periodic images. Each functional takes the same structure, which r²SCAN+rVV10 in our DFT code relaxed, mostly from a learned potential's proposal. Each element's binding energies are tied to one measured line, so the functionals' agreement on their size shows little, and it's their changes between members that test them. The runs have a frozen core, and on our test molecules r²SCAN's 2p shifts of Al, Si, P and S were on average 6 to 7% larger than all-electron PySCF's, by up to 0.6 eV, and some metals' were off by as large a share or more. A small shift whose initial- and final-state parts nearly cancel can be off by a larger one. A member with unlike atoms of an element gives the sort that its note names. Unless the quantity names an element, that atom can be of another element from one member to the next, as the one that binds comes first. Outside metals each face has its own zero, its vacuum level, so a change of binding energy between faces includes that of their potentials, and spectra wouldn't show it as it stands. Members can differ in their site and coverage, and their own records have the known errors."], "members": [{"member": "NEtMe", "note": "1s of N in C6H16HfN2, bonded to 2 C and Hf; its sort is unchecked against measurements", "r²SCAN": 403.24, "HSE06": 403.29, "PBEsol": 403.4}, {"member": "NEt₂", "note": "1s of N in C8H20HfN2, bonded to 2 C and Hf; its sort is unchecked against measurements", "r²SCAN": 402.71, "HSE06": 402.79, "PBEsol": 402.86}], "agreement": {"margin": 0.1, "all methods": {"on_each_member's_sign": {"agree": 2, "disagree": 0}, "on_each_pair's_order": {"agree": 1, "disagree": 0}}, "HSE06 against r²SCAN": {"on_each_member's_sign": {"agree": 2, "disagree": 0}, "on_each_pair's_order": {"agree": 1, "disagree": 0}, "mean_difference": 0.065, "mean_absolute_difference_as_percent_of_the_mean_size": 0.0, "mean_absolute_difference_in_changes_between_members_as_percent_of_their_mean_size": 5.7}, "PBEsol against r²SCAN": {"on_each_member's_sign": {"agree": 2, "disagree": 0}, "on_each_pair's_order": {"agree": 1, "disagree": 0}, "mean_difference": 0.155, "mean_absolute_difference_as_percent_of_the_mean_size": 0.0, "mean_absolute_difference_in_changes_between_members_as_percent_of_their_mean_size": 1.9}}}, {"quantity": "C 1s binding energy from the clean face's vacuum level, in eV", "methods_and_checks": ["Plane-wave PAW DFT in VASP 6.6.1, as the difference of total energies with and without a core hole, corrected on a surface for the hole's periodic images. Each functional takes the same structure, which r²SCAN+rVV10 in our DFT code relaxed, mostly from a learned potential's proposal. Each element's binding energies are tied to one measured line, so the functionals' agreement on their size shows little, and it's their changes between members that test them. The runs have a frozen core, and on our test molecules r²SCAN's 2p shifts of Al, Si, P and S were on average 6 to 7% larger than all-electron PySCF's, by up to 0.6 eV, and some metals' were off by as large a share or more. A small shift whose initial- and final-state parts nearly cancel can be off by a larger one. A member with unlike atoms of an element gives the sort that its note names. Unless the quantity names an element, that atom can be of another element from one member to the next, as the one that binds comes first. Outside metals each face has its own zero, its vacuum level, so a change of binding energy between faces includes that of their potentials, and spectra wouldn't show it as it stands. Members can differ in their site and coverage, and their own records have the known errors."], "members": [{"member": "NEtMe", "note": "1s of C in C6H16HfN2, bonded to 2 H, N and C; its sort is unchecked against measurements", "r²SCAN": 291.02, "HSE06": 291.07, "PBEsol": 291.01}, {"member": "NEt₂", "note": "1s of C in C8H20HfN2, bonded to 2 H, N and C; its sort is unchecked against measurements", "r²SCAN": 290.58, "HSE06": 290.63, "PBEsol": 290.55}, {"member": "OMe", "note": "1s of C in C2H6HfO2, bonded to 3 H and O; the mean of 1 at 292.33 and 1 at 292.58 in r²SCAN; its sort is unchecked against measurements", "r²SCAN": 292.45, "HSE06": 292.48, "PBEsol": 292.38}], "agreement": {"margin": 0.1, "all methods": {"on_each_member's_sign": {"agree": 3, "disagree": 0}, "on_each_pair's_order": {"agree": 3, "disagree": 0}}, "HSE06 against r²SCAN": {"on_each_member's_sign": {"agree": 3, "disagree": 0}, "on_each_pair's_order": {"agree": 3, "disagree": 0}, "mean_difference": 0.0433, "mean_absolute_difference_as_percent_of_the_mean_size": 0.0, "mean_absolute_difference_in_changes_between_members_as_percent_of_their_mean_size": 1.1}, "PBEsol against r²SCAN": {"on_each_member's_sign": {"agree": 3, "disagree": 0}, "on_each_pair's_order": {"agree": 3, "disagree": 0}, "mean_difference": -0.0367, "mean_absolute_difference_as_percent_of_the_mean_size": 0.0, "mean_absolute_difference_in_changes_between_members_as_percent_of_their_mean_size": 3.2}}}]}